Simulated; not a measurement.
{"formula": "Ca2LaFe3O8", "space_group": "Pmc2_1", "property": "electric field gradients and quadrupole couplings", "method": {"name": "r²SCAN+U (U = 2.5 eV on Fe)", "program": "dft", "known_error": "In our tests on 74 crystals, none a known magnet or with a U, 83 quadrupole couplings lay typically 10% from the measured ones, but small ones can be far off, and in four salts with nearly degenerate d orbitals Fe's Mössbauer splittings were mostly 1.6 to 3 times too large."}, "notes": ["The gradients are for atoms at rest. Vzz is the tensor's principal value of largest size. A coupling is the size of eQVzz/h, for the isotope's tabulated quadrupole moment Q (Stone, IAEA, INDC(NDS)-0833, 2021). A site's number counts its element's sites in the structure's order.", "The gradients are those of the magnetic state, whose order, uneven filling of the orbitals or slight distortion can give a site a gradient or an asymmetry that the structure's symmetry forbids. Where it makes a site's atoms differ, the largest is given. An NQR line leaves out the hyperfine field of that order, which would split it.", "The remaining notes are on the crystal's structure and ground state.", "In our tests on oxides, the gap in r²SCAN with a U missed measured ones by 0.5 eV on average, and was about as often too wide as too narrow.", "r²SCAN+U can choose the wrong magnetic order, or give one to a crystal that really has none."], "structure": {"cell": {"a": 11.225, "b": 5.586, "c": 5.513}, "sites": [["Ca", "4c", 0.3158, 0.2269, 0], ["La", "2a", 0, 0.241, 0.0608], ["Fe", "2b", 0.5, 0.3145, 0.4804], ["Fe", "4c", 0.1768, 0.2601, 0.5332], ["O", "2a", 0, 0.3253, 0.5241], ["O", "2b", 0.5, 0.3788, 0.1379], ["O", "4c", 0.1485, 0.0244, 0.81], ["O", "4c", 0.2019, 0.4689, 0.2536], ["O", "4c", 0.358, 0.1708, 0.5684]], "relaxed_in": "r²SCAN+U (U = 2.5 eV on Fe)", "starting_structure": "a calculated one from the Open Quantum Materials Database"}, "values": {"sites": {"Ca": {"Vzz_1e21_V_per_m2": 2.98, "asymmetry": 0.68, "isotope": "43Ca", "quadrupole_coupling_size_MHz": 2.94, "highest_NQR_line_MHz": 0.599}, "La": {"Vzz_1e21_V_per_m2": -9.9, "asymmetry": 0.11, "Vzz_axis": "at 37° to its shortest bond (to O)", "isotope": "139La", "quadrupole_coupling_size_MHz": 49.3, "highest_NQR_line_MHz": 10.6}, "Fe1": {"Vzz_1e21_V_per_m2": -6.5, "asymmetry": 0.41}, "Fe2": {"Vzz_1e21_V_per_m2": 3.4, "asymmetry": 0.28}, "O1": {"Vzz_1e21_V_per_m2": 4.37, "asymmetry": 0.3, "isotope": "17O", "quadrupole_coupling_size_MHz": 2.7, "highest_NQR_line_MHz": 0.797}, "O2": {"Vzz_1e21_V_per_m2": 4.54, "asymmetry": 0.65, "isotope": "17O", "quadrupole_coupling_size_MHz": 2.81, "highest_NQR_line_MHz": 0.788}, "O3": {"Vzz_1e21_V_per_m2": 3.9, "asymmetry": 0.15, "isotope": "17O", "quadrupole_coupling_size_MHz": 2.41, "highest_NQR_line_MHz": 0.721}, "O4": {"Vzz_1e21_V_per_m2": 4.35, "asymmetry": 0.29, "isotope": "17O", "quadrupole_coupling_size_MHz": 2.69, "highest_NQR_line_MHz": 0.794}, "O5": {"Vzz_1e21_V_per_m2": 4.45, "asymmetry": 0.31, "isotope": "17O", "quadrupole_coupling_size_MHz": 2.76, "highest_NQR_line_MHz": 0.812}}}, "ground_state": {"method": "r²SCAN+U", "program": "dft", "energy_above_hull_meV_per_atom": 0, "magnetic_order": "antiferromagnetic"}, "notes_on_the_results": {"notes": ["Among the atoms of La, Vzz lies along 2 different directions."]}, "run_times": {"this_property": ["r²SCAN+U single point with electric field gradients (56 atoms, 64 k-points, spin-polarised): 2.4 min on 16 vCPUs (AMD EPYC)."]}}